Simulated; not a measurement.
{"formula": "C22H38O6", "space_group": "P1", "property": "electric field gradients and quadrupole couplings", "method": {"name": "r²SCAN+rVV10", "program": "dft", "known_error": "In our tests on 74 crystals, 83 quadrupole couplings of various elements lay typically 10% from the measured ones, and within 25% four times in five, though small ones can be far off."}, "notes": ["The gradients are for atoms at rest. Vzz is the tensor's principal value of largest size. A coupling is the size of eQVzz/h, for the isotope's tabulated quadrupole moment Q (Stone, IAEA, INDC(NDS)-0833, 2021). A site's number counts its element's sites in the structure's order.", "Our tests had no ²H. Where water or a CH₃, NH₃ or NH₄ group turns, a measured coupling is an average, and can be far smaller.", "The remaining notes are on the crystal's structure and ground state.", "In a crystal of molecules, the gap in r²SCAN+rVV10 was typically 35 to 45% narrower than by G₀W₀ in our tests."], "caution": "Some of these results are doubtful; see the notes after them.", "structure": {"cell": {"a": 4.582, "b": 5.483, "c": 20.772, "alpha": 88.06, "beta": 84.67, "gamma": 78.47}, "sites": [["C", "1a", 0, 0, 0], ["C", "1a", 0.0306, 0.8173, 0.5818], ["C", "1a", 0.0433, 0.5685, 0.0726], ["C", "1a", 0.132, 0.9431, 0.6368], ["C", "1a", 0.1544, 0.4629, 0.5029], ["C", "1a", 0.1702, 0.7643, 0.9674], ["C", "1a", 0.2094, 0.5554, 0.0163], ["C", "1a", 0.2725, 0.6091, 0.5522], ["C", "1a", 0.2742, 0.1218, 0.4189], ["C", "1a", 0.3928, 0.2613, 0.4697], ["C", "1a", 0.3927, 0.7819, 0.3345], ["C", "1a", 0.5122, 0.9218, 0.3851], ["C", "1a", 0.5104, 0.4348, 0.2519], ["C", "1a", 0.5548, 0.5023, 0.7832], ["C", "1a", 0.5964, 0.2997, 0.8338], ["C", "1a", 0.6306, 0.5808, 0.301], ["C", "1a", 0.6424, 0.1012, 0.1676], ["C", "1a", 0.7256, 0.484, 0.7275], ["C", "1a", 0.7515, 0.2283, 0.2213], ["C", "1a", 0.7766, 0.0642, 0.8037], ["C", "1a", 0.7984, 0.787, 0.09], ["C", "1a", 0.9733, 0.2652, 0.7124], ["H", "1a", 0.0525, 0.7144, 0.9277], ["H", "1a", 0.052, 0.5923, 0.466], ["H", "1a", 0.0754, 0.4183, 0.1082], ["H", "1a", 0.0918, 0.0368, 0.4414], ["H", "1a", 0.1841, 0.3259, 0.6971], ["H", "1a", 0.1421, 0.0615, 0.0331], ["H", "1a", 0.1945, 0.808, 0.6758], ["H", "1a", 0.1742, 0.2557, 0.3827], ["H", "1a", 0.2106, 0.6974, 0.3575], ["H", "1a", 0.3289, 0.0239, 0.621], ["H", "1a", 0.2922, 0.9145, 0.2981], ["H", "1a", 0.3657, 0.4816, 0.5904], ["H", "1a", 0.3264, 0.3545, 0.2755], ["H", "1a", 0.3817, 0.3926, 0.0038], ["H", "1a", 0.3773, 0.2627, 0.8528], ["H", "1a", 0.3827, 0.6674, 0.7935], ["H", "1a", 0.4591, 0.6877, 0.5292], ["H", "1a", 0.4133, 0.5627, 0.2141], ["H", "1a", 0.4911, 0.1286, 0.5063], ["H", "1a", 0.4515, 0.0159, 0.1852], ["H", "1a", 0.5528, 0.8595, 0.9734], ["H", "1a", 0.5764, 0.345, 0.4471], ["H", "1a", 0.6123, 0.7882, 0.4213], ["H", "1a", 0.5697, 0.2361, 0.1292], ["H", "1a", 0.6459, 0.5314, 0.9008], ["H", "1a", 0.5854, 0.7287, 0.1045], ["H", "1a", 0.6361, 0.9875, 0.7733], ["H", "1a", 0.6947, 1.0066, 0.3625], ["H", "1a", 0.6954, 0.6309, 0.691], ["H", "1a", 0.7341, 0.4513, 0.3377], ["H", "1a", 0.8103, 0.6649, 0.2767], ["H", "1a", 0.8308, 0.0899, 0.2583], ["H", "1a", 0.8534, 0.9261, 0.8406], ["H", "1a", 0.8338, 0.7413, 0.5993], ["H", "1a", 0.9448, 0.3062, 0.2022], ["H", "1a", 0.9283, 0.1468, 0.9649], ["H", "1a", 0.958, 0.9567, 0.5445], ["H", "1a", 0.9741, 0.3791, 0.527], ["O", "1a", 0.0396, 0.1095, 0.7664], ["O", "1a", 0.4493, 0.8088, 0.9383], ["O", "1a", 0.7509, 0.368, 0.8854], ["O", "1a", 0.734, 0.9511, 0.0362], ["O", "1a", 0.8924, 0.1357, 0.6608], ["O", "1a", 0.882, 0.9117, 0.1412]], "relaxed_in": "r²SCAN+rVV10", "starting_structure": "a measured one from the Crystallography Open Database"}, "values": {"sites": {"C1": {"Vzz_1e21_V_per_m2": 4.49, "asymmetry": 0.36}, "C2": {"Vzz_1e21_V_per_m2": -0.4, "asymmetry": 0.12}, "C3": {"Vzz_1e21_V_per_m2": 2.24, "asymmetry": 0.75}, "C4": {"Vzz_1e21_V_per_m2": 3.79, "asymmetry": 0.11}, "C5": {"Vzz_1e21_V_per_m2": -0.39, "asymmetry": 0.08}, "C6": {"Vzz_1e21_V_per_m2": 3.54, "asymmetry": 0.2}, "C7": {"Vzz_1e21_V_per_m2": 3.25, "asymmetry": 0.4}, "C8": {"Vzz_1e21_V_per_m2": -0.42, "asymmetry": 0.49}, "C9": {"Vzz_1e21_V_per_m2": -0.31, "asymmetry": 0.41}, "C10": {"Vzz_1e21_V_per_m2": -0.31, "asymmetry": 0.45}, "C11": {"Vzz_1e21_V_per_m2": -0.3, "asymmetry": 0.34}, "C12": {"Vzz_1e21_V_per_m2": -0.31, "asymmetry": 0.4}, "C13": {"Vzz_1e21_V_per_m2": -0.4, "asymmetry": 0.94}, "C14": {"Vzz_1e21_V_per_m2": 3.04, "asymmetry": 0.43}, "C15": {"Vzz_1e21_V_per_m2": 3.71, "asymmetry": 0.23}, "C16": {"Vzz_1e21_V_per_m2": -0.38, "asymmetry": 0.6}, "C17": {"Vzz_1e21_V_per_m2": 4.02, "asymmetry": 0.06}, "C18": {"Vzz_1e21_V_per_m2": 2.51, "asymmetry": 0.68}, "C19": {"Vzz_1e21_V_per_m2": -0.44, "asymmetry": 0.58}, "C20": {"Vzz_1e21_V_per_m2": 3.94, "asymmetry": 0.19}, "C21": {"Vzz_1e21_V_per_m2": -3.74, "asymmetry": 0.75}, "C22": {"Vzz_1e21_V_per_m2": -3.61, "asymmetry": 0.75}, "H1": {"Vzz_1e21_V_per_m2": 2.59, "asymmetry": 0.07, "isotope": "2H", "quadrupole_coupling_size_MHz": 0.179, "highest_NQR_line_MHz": 0.137}, "H2": {"Vzz_1e21_V_per_m2": 2.71, "asymmetry": 0.03, "isotope": "2H", "quadrupole_coupling_size_MHz": 0.187, "highest_NQR_line_MHz": 0.142}, "H3": {"Vzz_1e21_V_per_m2": 2.89, "asymmetry": 0.07, "isotope": "2H", "quadrupole_coupling_size_MHz": 0.2, "highest_NQR_line_MHz": 0.153}, "H4": {"Vzz_1e21_V_per_m2": 2.72, "asymmetry": 0.02, "isotope": "2H", "quadrupole_coupling_size_MHz": 0.188, "highest_NQR_line_MHz": 0.142}, "H5": {"Vzz_1e21_V_per_m2": 2.52, "asymmetry": 0.03, "isotope": "2H", "quadrupole_coupling_size_MHz": 0.174, "highest_NQR_line_MHz": 0.132}, "H6": {"Vzz_1e21_V_per_m2": 2.65, "asymmetry": 0.07, "isotope": "2H", "quadrupole_coupling_size_MHz": 0.183, "highest_NQR_line_MHz": 0.141}, "H7": {"Vzz_1e21_V_per_m2": 2.62, "asymmetry": 0.05, "isotope": "2H", "quadrupole_coupling_size_MHz": 0.181, "highest_NQR_line_MHz": 0.138}, "H8": {"Vzz_1e21_V_per_m2": 2.72, "asymmetry": 0.02, "isotope": "2H", "quadrupole_coupling_size_MHz": 0.188, "highest_NQR_line_MHz": 0.142}, "H9": {"Vzz_1e21_V_per_m2": 2.71, "asymmetry": 0.02, "isotope": "2H", "quadrupole_coupling_size_MHz": 0.187, "highest_NQR_line_MHz": 0.142}, "H10": {"Vzz_1e21_V_per_m2": 2.57, "asymmetry": 0.08, "isotope": "2H", "quadrupole_coupling_size_MHz": 0.177, "highest_NQR_line_MHz": 0.137}, "H11": {"Vzz_1e21_V_per_m2": 2.72, "asymmetry": 0.02, "isotope": "2H", "quadrupole_coupling_size_MHz": 0.188, "highest_NQR_line_MHz": 0.142}, "H12": {"Vzz_1e21_V_per_m2": 2.67, "asymmetry": 0.03, "isotope": "2H", "quadrupole_coupling_size_MHz": 0.185, "highest_NQR_line_MHz": 0.14}, "H13": {"Vzz_1e21_V_per_m2": 2.72, "asymmetry": 0.02, "isotope": "2H", "quadrupole_coupling_size_MHz": 0.188, "highest_NQR_line_MHz": 0.142}, "H14": {"Vzz_1e21_V_per_m2": 2.79, "asymmetry": 0.04, "isotope": "2H", "quadrupole_coupling_size_MHz": 0.192, "highest_NQR_line_MHz": 0.146}, "H15": {"Vzz_1e21_V_per_m2": 2.55, "asymmetry": 0.05, "isotope": "2H", "quadrupole_coupling_size_MHz": 0.176, "highest_NQR_line_MHz": 0.134}, "H16": {"Vzz_1e21_V_per_m2": 2.8, "asymmetry": 0.05, "isotope": "2H", "quadrupole_coupling_size_MHz": 0.194, "highest_NQR_line_MHz": 0.148}, "H17": {"Vzz_1e21_V_per_m2": 2.73, "asymmetry": 0.02, "isotope": "2H", "quadrupole_coupling_size_MHz": 0.188, "highest_NQR_line_MHz": 0.142}, "H18": {"Vzz_1e21_V_per_m2": 2.68, "asymmetry": 0.03, "isotope": "2H", "quadrupole_coupling_size_MHz": 0.185, "highest_NQR_line_MHz": 0.14}, "H19": {"Vzz_1e21_V_per_m2": 2.71, "asymmetry": 0.02, "isotope": "2H", "quadrupole_coupling_size_MHz": 0.187, "highest_NQR_line_MHz": 0.141}, "H20": {"Vzz_1e21_V_per_m2": 2.58, "asymmetry": 0.08, "isotope": "2H", "quadrupole_coupling_size_MHz": 0.178, "highest_NQR_line_MHz": 0.138}, "H21": {"Vzz_1e21_V_per_m2": 3.34, "asymmetry": 0.18, "isotope": "2H", "quadrupole_coupling_size_MHz": 0.231, "highest_NQR_line_MHz": 0.184}, "H22": {"Vzz_1e21_V_per_m2": 2.71, "asymmetry": 0.02, "isotope": "2H", "quadrupole_coupling_size_MHz": 0.188, "highest_NQR_line_MHz": 0.142}, "H23": {"Vzz_1e21_V_per_m2": 2.71, "asymmetry": 0.02, "isotope": "2H", "quadrupole_coupling_size_MHz": 0.187, "highest_NQR_line_MHz": 0.142}, "H24": {"Vzz_1e21_V_per_m2": 2.62, "asymmetry": 0.06, "isotope": "2H", "quadrupole_coupling_size_MHz": 0.181, "highest_NQR_line_MHz": 0.139}, "H25": {"Vzz_1e21_V_per_m2": 3.49, "asymmetry": 0.16, "isotope": "2H", "quadrupole_coupling_size_MHz": 0.241, "highest_NQR_line_MHz": 0.191}, "H26": {"Vzz_1e21_V_per_m2": 2.5, "asymmetry": 0.03, "isotope": "2H", "quadrupole_coupling_size_MHz": 0.173, "highest_NQR_line_MHz": 0.131}, "H27": {"Vzz_1e21_V_per_m2": 2.67, "asymmetry": 0.06, "isotope": "2H", "quadrupole_coupling_size_MHz": 0.185, "highest_NQR_line_MHz": 0.141}, "H28": {"Vzz_1e21_V_per_m2": 2.72, "asymmetry": 0.02, "isotope": "2H", "quadrupole_coupling_size_MHz": 0.188, "highest_NQR_line_MHz": 0.142}, "H29": {"Vzz_1e21_V_per_m2": 2.9, "asymmetry": 0.06, "isotope": "2H", "quadrupole_coupling_size_MHz": 0.2, "highest_NQR_line_MHz": 0.153}, "H30": {"Vzz_1e21_V_per_m2": 2.7, "asymmetry": 0.03, "isotope": "2H", "quadrupole_coupling_size_MHz": 0.187, "highest_NQR_line_MHz": 0.141}, "H31": {"Vzz_1e21_V_per_m2": 2.7, "asymmetry": 0.03, "isotope": "2H", "quadrupole_coupling_size_MHz": 0.186, "highest_NQR_line_MHz": 0.141}, "H32": {"Vzz_1e21_V_per_m2": 2.74, "asymmetry": 0.02, "isotope": "2H", "quadrupole_coupling_size_MHz": 0.189, "highest_NQR_line_MHz": 0.143}, "H33": {"Vzz_1e21_V_per_m2": 2.79, "asymmetry": 0.07, "isotope": "2H", "quadrupole_coupling_size_MHz": 0.193, "highest_NQR_line_MHz": 0.148}, "H34": {"Vzz_1e21_V_per_m2": 2.75, "asymmetry": 0.02, "isotope": "2H", "quadrupole_coupling_size_MHz": 0.19, "highest_NQR_line_MHz": 0.143}, "H35": {"Vzz_1e21_V_per_m2": 2.74, "asymmetry": 0.02, "isotope": "2H", "quadrupole_coupling_size_MHz": 0.19, "highest_NQR_line_MHz": 0.143}, "H36": {"Vzz_1e21_V_per_m2": 2.5, "asymmetry": 0.08, "isotope": "2H", "quadrupole_coupling_size_MHz": 0.173, "highest_NQR_line_MHz": 0.133}, "H37": {"Vzz_1e21_V_per_m2": 2.75, "asymmetry": 0.02, "isotope": "2H", "quadrupole_coupling_size_MHz": 0.19, "highest_NQR_line_MHz": 0.143}, "H38": {"Vzz_1e21_V_per_m2": 2.69, "asymmetry": 0.03, "isotope": "2H", "quadrupole_coupling_size_MHz": 0.186, "highest_NQR_line_MHz": 0.141}, "O1": {"Vzz_1e21_V_per_m2": -17.5, "asymmetry": 0.99, "isotope": "17O", "quadrupole_coupling_size_MHz": 10.8, "highest_NQR_line_MHz": 2.87}, "O2": {"Vzz_1e21_V_per_m2": -16.0, "asymmetry": 0.95, "Vzz_axis": "at 87° to the line to its nearest atom, an H", "isotope": "17O", "quadrupole_coupling_size_MHz": 9.93, "highest_NQR_line_MHz": 2.64}, "O3": {"Vzz_1e21_V_per_m2": -16.7, "asymmetry": 0.89, "Vzz_axis": "at 89° to the line to its nearest atom, an H", "isotope": "17O", "quadrupole_coupling_size_MHz": 10.3, "highest_NQR_line_MHz": 2.78}, "O4": {"Vzz_1e21_V_per_m2": -16.8, "asymmetry": 0.99, "isotope": "17O", "quadrupole_coupling_size_MHz": 10.4, "highest_NQR_line_MHz": 2.75}, "O5": {"Vzz_1e21_V_per_m2": -17.4, "asymmetry": 0.98, "isotope": "17O", "quadrupole_coupling_size_MHz": 10.8, "highest_NQR_line_MHz": 2.86}, "O6": {"Vzz_1e21_V_per_m2": 17.3, "asymmetry": 1.0, "isotope": "17O", "quadrupole_coupling_size_MHz": 10.7, "highest_NQR_line_MHz": 2.84}}}, "ground_state": {"method": "r²SCAN+rVV10", "program": "dft", "energy_above_hull_meV_per_atom": 156, "magnetic_order": "none"}, "notes_on_the_results": {"notes": ["By Löwdin's projections, O1's p orbital along the axis of Vzz holds 1.87 electrons, and the two across it 1.44 each on average; O5's p orbital along the axis of Vzz holds 1.87 electrons, and the two across it 1.44 each on average; O6's p orbital along the axis of Vzz holds 1.25 electrons, and the two across it 1.75 each on average. These counts move charge from anions to cations, so they compare only between sites with like neighbours, and to about 0.03 electron. In our tests such counts followed large changes of a gradient, but not always those of about 10%.", "Where the asymmetry is near 1, Vzz's sign and axis say little."]}, "run_times": {"this_property": ["r²SCAN+rVV10 single point with electric field gradients (66 atoms, 84 k-points): 33 s on 16 vCPUs (AMD EPYC).", "r²SCAN+rVV10 single point (66 atoms, 84 k-points): 50 s on 16 vCPUs (AMD EPYC).", "Together these used 22 vCPU-minutes."]}}